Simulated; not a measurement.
{"formula": "La2TiPd9", "space_group": "P4/mmm", "property": "relaxed structure and formation energy", "method": {"name": "r²SCAN", "program": "dft", "known_error": "On alloys and other crystals with few anions or none in our tests, it missed measured formation enthalpies by 0.05 eV per atom and volumes by 1.5% on average. Its competing phases and elements may have used any of our builds. Put on one zero, their energies agreed within 0.13 meV per atom in nine of ten, but about one magnetic run in fifty ended in another state."}, "notes": ["A learned potential took the relaxation's first steps, and DFT finished it. No distortion of lower symmetry was looked for, except any that an order of spins or orbitals brings, so the crystal may be unstable against one.", "The hull is built from a list of measured and predicted phases of these elements, in the same method. Most of those were relaxed by a learned potential and then loosely by DFT, which in a few left the potential's cell as it was.", "In our tests the cohesive energies of 22 transition metals missed by 0.4 eV per atom on average, and a compound carries its elements' errors in proportion.", "The states at the Fermi level are averaged over about 0.1 eV.", "A label such as Pd1 counts that element's sites, in the structure's order.", "Our list of phases has no other structure of this formula, so none was compared."], "structure": {"cell": {"a": 4.109, "c": 12.259}, "sites": [["La", "2g", 0, 0, 0.3266], ["Ti", "1a", 0, 0, 0], ["Pd", "1c", 0.5, 0.5, 0], ["Pd", "2e", 0, 0.5, 0.5], ["Pd", "2h", 0.5, 0.5, 0.3233], ["Pd", "4i", 0, 0.5, 0.1459]], "relaxed_in": "r²SCAN", "before_relaxation": {"source": "a calculated one from the Alexandria database", "space_group": "P4/mmm", "cell": {"a": 4.138, "c": 12.364}, "sites": [["La", "2g", 0, 0, 0.3259], ["Ti", "1a", 0, 0, 0], ["Pd", "1c", 0.5, 0.5, 0], ["Pd", "2e", 0, 0.5, 0.5], ["Pd", "2h", 0.5, 0.5, 0.3233], ["Pd", "4i", 0, 0.5, 0.1465]]}}, "values": {"formation_energy_eV_per_atom": -0.745, "energy_above_hull_meV_per_atom": 21, "cohesive_energy_eV_per_atom": 4.87, "band_gap_eV": 0.0, "states_at_fermi_level_per_eV_per_atom": 0.26, "unenhanced_sommerfeld_coefficient_mJ_per_K2_per_mol_of_atoms": 0.61, "density_g_per_cm3": 10.3, "volume_Å3_per_atom": 17.25, "magnetic_order": "none", "dimensions_of_bonding": 3, "is_polar": false, "nearest_neighbours_Å": {"Pd–Pd": 2.72, "Ti–Pd": 2.72, "La–Pd": 2.91}, "neighbours": {"La": "12 Pd (4 at 2.91, 4 at 2.96 and 4 at 3.02 Å) [cuboctahedron]", "Ti": "12 Pd (8 at 2.72 and 4 at 2.91 Å) [cuboctahedron]", "Pd1": "8 Pd at 2.72 Å and 4 Ti at 2.91 Å [cuboctahedron]", "Pd2": "8 Pd (4 at 2.91 and 4 at 2.99 Å) and 4 La at 2.96 Å [cuboctahedron]", "Pd3": "4 La at 2.91 Å and 8 Pd at 2.99 Å [cuboctahedron]", "Pd4": "2 Ti at 2.72 Å, 8 Pd (2 at 2.72, 4 at 2.91 and 2 at 2.99 Å) and 2 La at 3.02 Å [cuboctahedron]"}, "lowest_mixture_of_other_formulas": [{"formula": "LaPd3", "space_group": "Pm-3m", "share_of_atoms": 0.667, "formation_energy_eV_per_atom": -0.82, "structure_is_from": "the Materials Project"}, {"formula": "TiPd3", "space_group": "P6_3/mmc", "share_of_atoms": 0.333, "formation_energy_eV_per_atom": -0.658, "structure_is_from": "the Materials Project"}], "energy_above_that_mixture_meV_per_atom": 21}, "notes_on_the_results": {"notes": ["The formation energy is relative to double hcp La, ω-Ti (lower in r²SCAN than its usual form) and fcc Pd (ferromagnetic in r²SCAN, unlike the real metal; the moments lower that metal by about 10 meV per Pd atom).", "The relaxed crystal is itself among the listed phases, one from Alexandria.", "No lower state came from starting with parallel or opposed spins."]}, "run_times": {"relaxation_and_ground_state": ["The learned potential PET-MAD, first guess at the structure, which DFT may not use (12 atoms): 17 s on 4 vCPUs (AMD EPYC).", "r²SCAN single point, 8 runs: from 9 s (12 atoms, 144 k-points, light settings) to 45 s (12 atoms, 432 k-points) on 4 vCPUs, summing to 3.2 min.", "r²SCAN single point (24 atoms, 72 k-points, spin-polarised, light settings): 17 s on 16 vCPUs (Intel Xeon).", "r²SCAN relaxation (12 atoms, 243 k-points, 5 steps): 18 s on 4 vCPUs (Intel Xeon 6975P-C).", "r²SCAN single point with band energies (12 atoms, 200 k-points, bands at 130 k-points): 25 s on 4 vCPUs (Intel Xeon 6975P-C).", "Together these used 21 vCPU-minutes."]}}